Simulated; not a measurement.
{"formula": "CaTiWO6", "space_group": "P-31c", "property": "phonon spectrum", "method": {"name": "harmonic phonons by finite displacements in r²SCAN", "program": "Our DFT code for the forces and phonopy 4.13 for the interpolation, with our own scripts for the force constants and sums", "known_error": "In our tests of r²SCAN, 11 of 136 crystals with a measured structure had an imaginary mode, and in 7 crystals whose lowest mode was at 20i to 73i cm⁻¹, VASP's lay within 9 cm⁻¹ of it."}, "notes": ["The force constants are from frozen waves at 4 distinct wavevectors, on a superlattice that is at least 10 Å across.", "The LO–TO splitting is from Born charges and ε∞ found by perturbation theory in our DFT code with r²SCAN.", "The zone's boundary is listed only where a wave doubles the cell.", "The dispersion's lines are in the reciprocal axes of the conventional cell, and run from Γ up to the wave that doubles the primitive cell. A point with * is interpolated, which is least sure for the lowest branches, and can make a real mode imaginary. At ζ = 0 the longitudinal modes have their shift for that direction.", "A negative frequency is an imaginary one.", "The values leave out spin–orbit coupling.", "The remaining notes are on the crystal's structure and ground state.", "In a wide-gap oxide of Ti, V, Nb, Ta, Mo or W, the gap in r²SCAN is typically 0 to 15% below the measured edge of absorption, by our tests."], "caution": "Some of these results are doubtful; see the notes after them.", "structure": {"cell": {"a": 5.125, "c": 9.985}, "sites": [["Ca", "2b", 0, 0, 0], ["Ti", "2c", "1/3", "2/3", 0.25], ["W", "2d", "2/3", "1/3", 0.25], ["O", "12i", 0.0057, 0.3752, 0.6435]], "relaxed_in": "r²SCAN", "starting_structure": "a calculated one from the Alexandria database"}, "values": {"has_imaginary_modes": true, "most_imaginary_frequency_cm-1": -115, "most_imaginary_at": "Γ", "highest_frequency_cm-1": 814, "optical_frequencies_at_gamma_cm-1": [-115, -112, 70, 70, 106, 162, 162, 186, 186, 186, 192, 192, 216, 216, 235, 235, 240, 240, 273, 279, 282, 292, 314, 340, 340, 342, 342, 411, 411, 429, 429, 464, 464, 464, 465, 465, 466, 580, 580, 586, 586, 598, 657, 657, 667, 667, 671, 674, 725, 803, 804], "frequencies_at_zone_boundary_cm-1": {"A": [-111, -111, 46, 46, 46, 46, 73, 73, 176, 176, 176, 176, 203, 203, 203, 203, 238, 238, 238, 238, 242, 242, 297, 297, 307, 307, 341, 341, 341, 341, 420, 420, 420, 420, 465, 465, 465, 465, 469, 469, 583, 583, 583, 583, 662, 662, 662, 662, 672, 672, 727, 727, 804, 804], "M": [-21, 27, 52, 84, 85, 119, 120, 133, 162, 163, 166, 169, 173, 178, 182, 211, 213, 224, 231, 231, 258, 278, 293, 295, 310, 317, 336, 337, 369, 386, 413, 419, 453, 456, 456, 468, 490, 492, 556, 559, 560, 567, 618, 622, 628, 635, 661, 670, 673, 695, 710, 726, 808, 809], "L": [18, 18, 69, 69, 98, 98, 129, 129, 162, 162, 169, 169, 176, 176, 196, 196, 217, 217, 234, 234, 267, 267, 293, 293, 313, 313, 337, 337, 378, 378, 417, 417, 453, 453, 464, 464, 491, 491, 550, 550, 573, 573, 610, 610, 642, 642, 662, 662, 687, 687, 716, 716, 808, 808]}, "dispersion_cm-1": {"(ζ, 0, 0)": {"ζ = 0": [-115, -112, 0, 0, 0, 70, 70, 106, 162, 163, 186, 186, 187, 192, 200, 216, 216, 235, 240, 240, 273, 279, 282, 292, 314, 324, 340, 340, 342, 377, 411, 429, 429, 461, 464, 464, 464, 465, 466, 569, 580, 586, 586, 598, 648, 657, 667, 667, 671, 674, 725, 765, 803, 804], "ζ = 1/4*": [-80, -78, 47, 56, 64, 96, 107, 123, 162, 163, 169, 171, 181, 185, 196, 202, 223, 223, 231, 235, 275, 284, 286, 296, 312, 324, 339, 344, 371, 387, 409, 425, 446, 452, 452, 466, 484, 493, 514, 567, 568, 573, 588, 609, 640, 645, 665, 670, 675, 683, 715, 747, 804, 812], "ζ = 1/2": [-21, 27, 52, 84, 85, 119, 120, 133, 162, 163, 166, 169, 173, 178, 182, 211, 213, 224, 231, 231, 258, 278, 293, 295, 310, 317, 336, 337, 369, 386, 413, 419, 453, 456, 456, 468, 490, 492, 556, 559, 560, 567, 618, 622, 628, 635, 661, 670, 673, 695, 710, 726, 808, 809]}, "(ζ, ζ, 0)": {"ζ = 0": [-115, -112, 0, 0, 0, 70, 70, 106, 162, 163, 186, 186, 187, 192, 200, 216, 216, 235, 240, 240, 273, 279, 282, 292, 314, 324, 340, 340, 342, 377, 411, 429, 429, 461, 464, 464, 464, 465, 466, 569, 580, 586, 586, 598, 648, 657, 667, 667, 671, 674, 725, 765, 803, 804], "ζ = 1/3*": [66, 66, 85, 92, 111, 111, 121, 121, 156, 156, 190, 198, 199, 199, 202, 207, 218, 218, 239, 239, 277, 277, 281, 281, 320, 320, 324, 325, 371, 375, 394, 396, 446, 446, 467, 470, 486, 486, 537, 537, 592, 609, 611, 611, 615, 615, 663, 663, 693, 703, 716, 716, 809, 809], "ζ = 1/2": [-21, 27, 52, 84, 85, 119, 120, 133, 162, 163, 166, 169, 173, 178, 182, 211, 213, 224, 231, 231, 258, 278, 293, 295, 310, 317, 336, 337, 369, 386, 413, 419, 453, 456, 456, 468, 490, 492, 556, 559, 560, 567, 618, 622, 628, 635, 661, 670, 673, 695, 710, 726, 808, 809]}, "(0, 0, ζ)": {"ζ = 0": [-112, -112, 0, 0, 0, 70, 70, 106, 162, 162, 186, 186, 192, 192, 216, 216, 226, 235, 235, 240, 240, 273, 279, 292, 307, 314, 340, 340, 342, 342, 411, 411, 429, 429, 464, 464, 465, 465, 466, 472, 580, 580, 586, 586, 657, 657, 667, 667, 671, 674, 725, 729, 803, 804], "ζ = 1/4*": [-112, -111, 24, 24, 39, 63, 63, 98, 167, 167, 184, 184, 195, 195, 212, 212, 231, 236, 236, 240, 240, 258, 289, 297, 304, 313, 340, 340, 341, 341, 414, 414, 426, 426, 464, 464, 465, 465, 467, 471, 581, 581, 585, 585, 658, 658, 666, 666, 671, 674, 725, 728, 803, 804], "ζ = 1/2": [-111, -111, 46, 46, 46, 46, 73, 73, 176, 176, 176, 176, 203, 203, 203, 203, 238, 238, 238, 238, 242, 242, 297, 297, 307, 307, 341, 341, 341, 341, 420, 420, 420, 420, 465, 465, 465, 465, 469, 469, 583, 583, 583, 583, 662, 662, 662, 662, 672, 672, 727, 727, 804, 804]}}, "density_of_states": {"bin_width_cm-1": 50, "percent_of_modes": [2, 7, 5, 12, 9, 8, 8, 4, 6, 9, 2, 6, 6, 8, 4, 0, 4], "percent_imaginary": 2.2}, "mean_frequency_cm-1": null, "zero_point_energy_meV_per_atom": null, "vibrational_entropy_J_per_K_mol_atoms": null, "isochoric_heat_capacity_J_per_K_mol_atoms": null}, "ground_state": {"method": "r²SCAN", "program": "our DFT code", "energy_above_hull_meV_per_atom": 52, "magnetic_order": "none"}, "notes_on_the_results": {"notes": ["There are imaginary modes at 3 of the 4 wavevectors that were calculated. The lowest calculated mode is 115i cm⁻¹ at Γ. It has 60% of its kinetic energy on Ti and 34% on W, and moves the atoms mostly along c. Ti moves furthest. So the crystal would distort at 0 K, unless zero-point motion prevents it. Heat can make such a structure stable, which harmonic phonons can't show.", "The optical frequencies at Γ are without the shift of the longitudinal modes, which takes none above the highest.", "The sums over the modes don't count as values, since they need every mode to be real. With every imaginary mode, which is 2.2% of all, taken as a real one of the same size, the sums over the zone give a mean frequency of 376 cm⁻¹, a zero-point energy of 69.9 meV per atom, and at 298 K an entropy of 19.6 and a heat capacity of 18.5 J/(K·mol of atoms). The lowest gap in the spectrum runs from 765 to 803 cm⁻¹."]}, "run_times": {"this_property": ["Our DFT code, r²SCAN single point (18 atoms, 96 k-points): 18 s on 4 vCPUs (AMD EPYC).", "Our DFT code, r²SCAN single point, 47 runs: from 10 s (18 atoms, 96 k-points) to 42 s (36 atoms, 48 k-points) on 16 vCPUs, summing to 17 min.", "Our DFT code, r²SCAN DFPT permittivity and Born charges with their ground state (18 atoms, 48 k-points, further k-points of its own for the field's response): 14 s on 16 vCPUs (AMD EPYC).", "phonopy, phonon spectrum and thermal properties from given force constants (18 atoms): 5 s on 4 vCPUs (AMD EPYC).", "phonopy, phonon density of states from given force constants (18 atoms): 3 s on 4 vCPUs (AMD EPYC).", "phonopy, phonon dispersion from given force constants (18 atoms): 2 s on 4 vCPUs (AMD EPYC).", "Together these used 4.6 vCPU-hours."]}}